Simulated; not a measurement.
{"formula": "Ba2Sn3O8", "space_group": "C2/m", "property": "band gap", "method": {"name": "HSE06, without phonons or spin–orbit coupling, but for the values that name the coupling", "program": "dft", "known_error": "In our tests on 31 oxides and halides of Zn, Cd, Ga, In, Ge, Sn or Sb, HSE06's gap was nearly always narrower than the measured one, by 0.55 eV on average."}, "notes": ["HSE06's band edges were sought on its k-mesh, at points where the ground state's bands lie at or near their edges, and where its own levels pointed to a narrower gap. So a place that symmetry doesn't fix is usually taken from those bands, and is only rough.", "The change that spin–orbit coupling makes to the gap is from HSE06 made self-consistent with it.", "Coordinates of k are in the reciprocal axes of the conventional cell."], "values": {"band_gap_eV": 3.87, "gap_type": "indirect", "valence_top_at": "near k = (0, 0.5, 0)", "conduction_bottom_at": "Γ", "least_direct_gap_eV": 4.4, "least_direct_gap_at": "Γ", "band_gap_with_spin_orbit_eV": 3.87, "least_direct_gap_with_spin_orbit_eV": 4.39}, "structure": {"cell": {"a": 12.628, "b": 6.488, "c": 5.476, "beta": 110.01}, "sites": [["Ba", "4i", 0.2821, 0, 0.8319], ["Sn", "2a", 0, 0, 0], ["Sn", "4h", 0, 0.2594, 0.5], ["O", "4i", 0.0914, 0, 0.4032], ["O", "4i", 0.3965, 0, 0.5215], ["O", "8j", 0.0929, 0.217, 0.8853]], "relaxed_in": "r²SCAN", "starting_structure": "a calculated one, made by putting other elements into a structure from the Materials Project or the Crystallography Open Database and relaxing it with the learned potential PET-OMat"}, "ground_state": {"method": "r²SCAN", "program": "dft", "energy_above_hull_meV_per_atom": 46, "band_gap_eV": 2.85, "band_gap_with_spin_orbit_eV": 2.85, "magnetic_order": "none"}, "run_times": {"this_property": ["HSE06 single point with band energies, 2 runs (13 atoms): 24 s (24 k-points, bands at 1 k-point) and 1.9 min (48 k-points, bands at 3 k-points) on 16 vCPUs.", "HSE06+SOC single point with band energies (13 atoms, 24 k-points, bands at 1 k-point): 2.6 min on 16 vCPUs (AMD EPYC).", "Together these used 79 vCPU-minutes."]}}